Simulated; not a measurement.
{"formula": "CaLa7Y4", "space_group": "P-1", "property": "Bader charges", "method": {"name": "r²SCAN, with Bader's analysis of the density", "program": "our DFT code", "known_error": "In our tests on over 100 crystals, our DFT code's and VASP's mean charges of an element differed by 0.01 e in the median, and by about 0.3 e at most, in perchlorates, where our DFT code's match a calculation with all the electrons."}, "notes": ["Sites are numbered by element in the order of the structure's list, and are given only where an element's atoms differ by 0.05 e or more.", "A Bader charge is not an oxidation state: in a salt it's usually smaller, and in an alloy it also counts how the atoms share the space.", "Our own script averages the atoms' charges, and gives any maximum of the density on a bond between two like atoms of a non-metal or metalloid to those atoms.", "Electrons between the atoms, as in an electride, count as an atom's unless the density has a maximum there.", "The remaining notes are on the crystal's structure and ground state.", "r²SCAN can give a metal moments that are too large, or that the real one lacks, and can choose the wrong order."], "structure": {"cell": {"a": 6.519, "b": 7.565, "c": 9.321, "alpha": 89.79, "beta": 76.49, "gamma": 89.72}, "sites": [["Ca", "1a", 0, 0, 0], ["La", "1c", 0, 0.5, 0], ["La", "2i", 0.2302, 1.0002, 0.3425], ["La", "2i", 0.285, 0.2533, 0.6614], ["La", "2i", 0.5029, 0.2584, 0.0053], ["Y", "2i", 0.2241, 0.5007, 0.3349], ["Y", "2i", 0.2789, 0.7379, 0.664]], "relaxed_in": "r²SCAN", "starting_structure": "a calculated one from the Alexandria database"}, "values": {"mean_charges_e": {"Ca": 1.03, "La": -0.14, "Y": 0.0}, "charges_of_unlike_sites_e": {"La1": -0.2, "La2": -0.16, "La3": -0.12, "La4": -0.12, "Y1": 0.08, "Y2": -0.09}, "mean_basin_volumes_Å3": {"Ca": 19.6, "La": 40.7, "Y": 35.5}, "electrons_outside_the_atoms_per_formula_unit": 0.04}, "ground_state": {"method": "r²SCAN", "program": "our DFT code", "energy_above_hull_meV_per_atom": 22, "magnetic_order": "antiferromagnetic"}, "notes_on_the_results": {"notes": ["The density has maxima away from the nuclei, whose 0.04 electrons per formula unit belong to no atom."]}, "run_times": {"this_property": ["Our DFT code, r²SCAN single point with Bader charges (12 atoms, 192 k-points, spin-polarised): 64 min on 16 vCPUs (AMD EPYC)."]}}